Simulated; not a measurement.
{"formula": "Zr6GaSb2", "space_group": "P-62m", "property": "orbital make-up of the electronic states", "method": {"name": "r²SCAN, with Löwdin's projections of the states", "program": "our DFT code", "known_error": "In our tests on 61 crystals, our DFT code and VASP agreed within 0.05 eV on a centre and 1 point on a share nine times in ten, but another choice of orbitals often changes a share by 10 to 60% of itself, and typically moves a centre by 0.1 eV, or by 0.3 for an early metal's d and 0.7 for a metal's p."}, "notes": ["Our DFT code projects the states on free atoms' orbitals, made orthogonal by Löwdin's method, and our own script averages over energy, so counts and shares are approximate.", "A shell's centre is the mean energy of the middle 80% of its filled states, over all its element's atoms, and its marks are the means around their 10% and 90% points. Its count includes its share of the bonds, so a formally empty shell has one too.", "Energies are from the Fermi level, and states are counted down to −17 eV. A shell may have gaps between its marks, so its centre is a mean and needn't be a level. Weight in a distant band can pull a mark far out, and the centre too.", "Densities of states are of both spins, and are converged to about 5%, except beside narrow peaks and in dips. Those at the Fermi level are averaged over about 0.1 eV, so beside a steep edge they take in its tail.", "The rest of the states lies in shells that aren't named, such as most elements' outer s, or in no orbital, as between the atoms. Most metals' empty p shells aren't projected on, so their neighbours' counts and shares take in part of that weight.", "These states are calculated without spin–orbit coupling, which would split Sb 5p."], "values": {"filled_shells": {"Zr 4d": {"electrons_per_atom": 3.1, "centre_eV": -1.62, "lower_mark_eV": -4.8, "upper_mark_eV": -0.5}, "Ga 4s": {"electrons_per_atom": 1.1, "centre_eV": -6.77, "lower_mark_eV": -7.2, "upper_mark_eV": -4.5}, "Ga 4p": {"electrons_per_atom": 2.5, "centre_eV": -2.07, "lower_mark_eV": -3.7, "upper_mark_eV": -0.9}, "Sb 5s": {"electrons_per_atom": 1.5, "centre_eV": -10.25, "lower_mark_eV": -10.8, "upper_mark_eV": -8.6}, "Sb 5p": {"electrons_per_atom": 3.7, "centre_eV": -3.62, "lower_mark_eV": -4.9, "upper_mark_eV": -1.8}}, "states_at_the_fermi_level_per_eV_per_atom": 0.3, "mean_states_per_eV_per_atom_in_ranges_from_the_fermi_level": {"−1.5 to 0 eV": 0.98, "−0.3 to 0 eV": 0.41, "0 to 0.3 eV": 0.31, "0 to 1.5 eV": 0.7}, "shares_at_the_fermi_level_percent": {"Zr 4d": 89, "Sb 5p": 4, "Ga 4p": 2, "the rest": 5}, "states_at_the_fermi_level_per_eV_per_atom_of_its_element": {"Zr 4d": 0.4, "Ga 4s": 0.006, "Ga 4p": 0.051, "Sb 5s": 0.001, "Sb 5p": 0.054}}, "structure": {"cell": {"a": 7.634, "c": 3.93}, "sites": [["Zr", "3f", 0.4022, 0, 0], ["Zr", "3g", 0.7555, 0, 0.5], ["Ga", "1a", 0, 0, 0], ["Sb", "2d", "1/3", "2/3", 0.5]], "relaxed_in": "r²SCAN", "starting_structure": "a calculated one from the Alexandria database"}, "ground_state": {"method": "r²SCAN", "program": "our DFT code", "energy_above_hull_meV_per_atom": 0, "magnetic_order": "none"}, "notes_on_the_results": {"notes": ["Within 1.5 eV of the Fermi level the density of states, per eV and atom and averaged over about 0.1 eV, is highest (1.80) at −0.85 eV. It stays above half of that from −1.28 to −0.48 eV. Within 1.5 eV of the Fermi level it is lowest (0.15) at the lower end of that range."]}, "run_times": {"this_property": ["Our DFT code, r²SCAN single point with density of states (9 atoms, 324 k-points, 1,700-point k-mesh for the density of states): 25 s on 16 vCPUs (AMD EPYC)."]}}